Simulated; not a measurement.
{"formula": "As5Te7I", "space_group": "Cm", "property": "a calculation that gave no result", "of": {"calculation": "a switching path"}, "method": {"name": "a switching path, for the crystal as relaxed in r²SCAN+rVV10", "program": "The DFT code for the ground state"}, "caution": "The crystal's structure or ground state is in some doubt; see the notes after the results.", "structure": {"cell": {"a": 14.602, "b": 3.984, "c": 14.404, "beta": 109.48}, "sites": [["As", "2a", 0, 0, 0], ["As", "2a", 0.0383, 0, 0.6251], ["As", "2a", 0.302, 0, 0.7435], ["As", "2a", 0.3541, 0, 0.4149], ["As", "2a", 0.6852, 0, 0.2019], ["Te", "2a", 0.1586, 0, 0.3325], ["Te", "2a", 0.1926, 0, 0.0582], ["Te", "2a", 0.4688, 0, 0.1126], ["Te", "2a", 0.5749, 0, 0.5161], ["Te", "2a", 0.7642, 0, 0.8511], ["Te", "2a", 0.8462, 0, 0.5616], ["Te", "2a", 0.8826, 0, 0.2886], ["I", "2a", 0.4969, 0, 0.8095]], "relaxed_in": "r²SCAN+rVV10", "starting_structure": "a calculated one from the Materials Project"}, "ground_state": {"method": "r²SCAN+rVV10", "program": "dft", "energy_above_hull_meV_per_atom": 29, "magnetic_order": "none"}, "notes_on_the_results": {"notes": ["The polarisation would be the change from a reference, a non-polar structure halfway to the reversed crystal, and each one that DFT was given couldn't be relaxed, or changed too far as it relaxed. The search found only far references, which take a large shear, or a shift of over 1.2 Å for some atom or 0.56 Å as a root mean square. A real crystal may well not switch by so long a route.", "The remaining notes are on the crystal's structure and ground state.", "Another structure of this formula, one from the Materials Project in space group Cm too but with its atoms arranged differently, lies 16 meV per atom below the crystal.", "In r²SCAN+rVV10, a gap as narrow as this crystal's is often half the real one, or less."]}, "run_times": {"this_calculation": ["r²SCAN+rVV10 relaxation, 3 runs (13 atoms): from 44 s (48 k-points, 23 steps) to 2.7 min (112 k-points, 17 steps) on 16 vCPUs, summing to 4.5 min.", "r²SCAN+rVV10 single point (13 atoms, 224 k-points): 16 s on 16 vCPUs (AMD EPYC).", "Together these used 76 vCPU-minutes."]}}